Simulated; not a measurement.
{"formula": "Cs4Bi2S5", "space_group": "Cm", "property": "electric field gradients and quadrupole couplings", "method": {"name": "r²SCAN+rVV10", "program": "dft", "known_error": "In our tests on 74 crystals, 83 quadrupole couplings of various elements lay typically 10% from the measured ones, and within 25% four times in five, though small ones can be far off."}, "notes": ["The gradients are for atoms at rest. Vzz is the tensor's principal value of largest size. A coupling is the size of eQVzz/h, for the isotope's tabulated quadrupole moment Q (Stone, IAEA, INDC(NDS)-0833, 2021, and for Bi arXiv:2503.19488). A site's number counts its element's sites in the structure's order. The gradients are calculated with harder PAW data than usual, which can change the gradients at elements other than Bi by about a tenth.", "Spin–orbit coupling is left out, which can move the gradients at and beside Bi. In our tests it moved some heavy elements' by next to nothing, and Bi's in Bi₂Se₃ by over half.", "The remaining notes are on the crystal's structure and ground state.", "Without spin–orbit coupling, the gap in r²SCAN+rVV10 of a compound of Pb, Bi or Po can be far wider than the real one, as it is in PbTe and Bi₂Te₃.", "With spin–orbit coupling a gap in r²SCAN+rVV10 is usually too narrow, so it needn't be nearer the real one than the gap without."], "caution": "Some of these results are doubtful; see the notes after them.", "values": {"sites": {"Cs1": {"Vzz_1e21_V_per_m2": 11.8, "asymmetry": 0.39, "isotope": "133Cs", "quadrupole_coupling_size_MHz": 0.982, "highest_NQR_line_MHz": 0.207}, "Cs2": {"Vzz_1e21_V_per_m2": 5.26, "asymmetry": 0.12, "isotope": "133Cs", "quadrupole_coupling_size_MHz": 0.436, "highest_NQR_line_MHz": 0.093}, "Cs3": {"Vzz_1e21_V_per_m2": 8.14, "asymmetry": 0.64, "isotope": "133Cs", "quadrupole_coupling_size_MHz": 0.675, "highest_NQR_line_MHz": 0.138}, "Cs4": {"Vzz_1e21_V_per_m2": 1.58, "asymmetry": 0.93, "isotope": "133Cs", "quadrupole_coupling_size_MHz": 0.131, "highest_NQR_line_MHz": 0.025}, "Bi1": {"Vzz_1e21_V_per_m2": -48.0, "asymmetry": 0.72, "Vzz_axis": "at 53° to its shortest bond (to S)", "isotope": "209Bi", "quadrupole_coupling_size_MHz": 490, "highest_NQR_line_MHz": 78.2}, "Bi2": {"Vzz_1e21_V_per_m2": -45.5, "asymmetry": 0.76, "Vzz_axis": "at 55° to its shortest bond (to S)", "isotope": "209Bi", "quadrupole_coupling_size_MHz": 464, "highest_NQR_line_MHz": 73.6}, "S1": {"Vzz_1e21_V_per_m2": -12.3, "asymmetry": 0.57, "isotope": "33S", "quadrupole_coupling_size_MHz": 20.7, "highest_NQR_line_MHz": 10.9}, "S2": {"Vzz_1e21_V_per_m2": 14.5, "asymmetry": 0.17, "isotope": "33S", "quadrupole_coupling_size_MHz": 24.3, "highest_NQR_line_MHz": 12.2}, "S3": {"Vzz_1e21_V_per_m2": 14.2, "asymmetry": 0.21, "isotope": "33S", "quadrupole_coupling_size_MHz": 23.9, "highest_NQR_line_MHz": 12.0}}}, "structure": {"cell": {"a": 11.057, "b": 8.216, "c": 9.743, "beta": 106.33}, "sites": [["Cs", "2a", 0, 0, 0], ["Cs", "2a", 0.0858, 0, 0.574], ["Cs", "2a", 0.3336, 0, 0.3595], ["Cs", "2a", 0.6579, 0, 0.6364], ["Bi", "2a", 0.4263, 0, 0.8842], ["Bi", "2a", 0.7041, 0, 0.2598], ["S", "2a", 0.6714, 0, 0.9864], ["S", "4b", 0.0691, 0.2667, 0.2886], ["S", "4b", 0.4011, 0.225, 0.7064]], "relaxed_in": "r²SCAN+rVV10", "starting_structure": "a calculated one from the Alexandria database"}, "ground_state": {"method": "r²SCAN+rVV10", "program": "dft", "energy_above_hull_meV_per_atom": 58, "magnetic_order": "none"}, "notes_on_the_results": {"notes": ["By Löwdin's projections, Bi1's p orbital along the axis of Vzz holds 0.95 electrons, and the two across it 0.74 each on average; Bi2's p orbital along the axis of Vzz holds 0.97 electrons, and the two across it 0.74 each on average. These counts move charge from anions to cations, so they compare only between sites with like neighbours, and to about 0.03 electron. In our tests such counts followed large changes of a gradient, but not always those of about 10%.", "Where the asymmetry is near 1, Vzz's sign and axis say little."]}, "run_times": {"this_property": ["r²SCAN+rVV10 single point with electric field gradients (11 atoms, 96 k-points, 800 eV cutoff): 52 s on 16 vCPUs (Intel Xeon).", "r²SCAN+rVV10 single point (11 atoms, 96 k-points): 22 s on 16 vCPUs (Intel Xeon).", "Together these used 20 vCPU-minutes."]}}